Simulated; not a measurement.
{"formula": "Y5InSe4", "space_group": "I4/m", "property": "plasma frequency and Fermi velocity", "method": {"name": "r²SCAN+rVV10", "program": "The DFT code and BoltzTraP2 26.3.1", "known_error": "In our tests on 28 metals, its plasma frequencies missed the measured ones by 13% in the median and were mostly too high, most of all in the magnets Fe and FeSn, at 1.7 and 2.6 times the measured."}, "notes": ["BoltzTraP2 interpolated the bands from 352 irreducible k-points. The sums over the Fermi surface are at 300 K, without spin–orbit coupling. The plasma frequency is Drude's, unscreened. All electrons are taken to have one mean free path λ, which isn't calculated. Correlations that make electrons heavier are left out."], "structure": {"cell": {"a": 9.245, "c": 5.836}, "sites": [["Y", "2a", 0, 0, 0], ["Y", "8h", 0.1972, 0.3997, 0], ["In", "2b", 0, 0, 0.5], ["Se", "8h", 0.1001, 0.6983, 0]], "relaxed_in": "r²SCAN+rVV10", "starting_structure": "a calculated one from the Alexandria database"}, "values": {"plasma_frequency_eV": 3.63, "rms_fermi_velocity_1e5_m_per_s": 6.27, "resistivity_times_mean_free_path_1e-16_ohm_m2": 23.9, "lowest_plasma_frequency_eV": 3.4, "highest_plasma_frequency_eV": 4.05, "resistivity_times_mean_free_path_along_best_axis_1e-16_ohm_m2": 19.5, "resistivity_times_mean_free_path_along_worst_axis_1e-16_ohm_m2": 26.8}, "ground_state": {"method": "r²SCAN+rVV10", "program": "dft", "energy_above_hull_meV_per_atom": 0, "magnetic_order": "none"}, "notes_on_the_results": {"notes": ["The plasma frequency is 3.40 eV in the ab plane and 4.05 along c, with a root mean square of 3.63. On their own k-mesh, these sums have 0.32 states per eV and atom at the Fermi level.", "The resistivity times λ is 26.8 × 10⁻¹⁶ Ω m² in the ab plane and 19.5 along c, with a harmonic mean of 23.9."]}, "run_times": {"this_property": ["r²SCAN+rVV10 single point with band energies, 5 runs (10 atoms, 180 k-points): from 7 s (bands at 50 k-points) to 19 s (bands at 352 k-points) on 16 vCPUs (AMD EPYC), summing to 73 s.", "BoltzTraP2, band interpolation and Boltzmann transport, 3 runs (10 atoms, 7 bands): from 4 s (50 irreducible k-points) to 5 s (352 irreducible k-points) on 4 vCPUs (Intel Xeon), summing to 13 s.", "Together these used 20 vCPU-minutes."]}}